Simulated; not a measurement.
{"material": "amorphous Hf₆₁Si₂₄Zr₁₅ oxynitride with 23% N", "nominal_atomic_percent": {"Hf": 21.83, "N": 14.77, "O": 49.44, "Si": 8.59, "Zr": 5.37}, "how_its_cells_were_made": "The learned potential PET-MAD-S 1.6 cooled 6 melts of about 97 atoms (starting temperature 4100 to 4400 K) at 91 to 97 K/ps, with its pressure corrected to DFT's, to 45% of their starting temperature, and then to 300 K in a few ps. VASP, in r²SCAN+rVV10 without spin, then relaxed each glass's atoms and volume at 0 K. Springs kept the hot anions from pairing. So fast a quench leaves more disorder than a real glass has, and the composition may really crystallise or unmix.", "cell": "Number 5 of 6. One cell's values scatter about the glass's.", "atoms_in_the_cell": {"Hf": 22, "N": 14, "O": 49, "Si": 8, "Zr": 5}, "structure": {"method": "A learned potential's quench, last relaxed in r²SCAN+rVV10 by our DFT code.", "cubic_cell_side_angstrom": 10.584, "positions_angstrom": {"Hf": [[5.77, 5.84, 4.14], [4.18, 10.55, 7.69], [0.66, 3.95, 0.98], [5.82, 8.07, 6.33], [7.42, 4.77, 0.27], [2.74, 8.17, 4.49], [2.18, 9.42, 0.21], [0.52, 4.9, 4.34], [9.06, 1.64, 6.28], [4.55, 0.26, 4.44], [9.37, 9.56, 1.02], [3.28, 5.53, 6.47], [3.54, 3.09, 3.02], [0.67, 0.3, 3.46], [0.28, 7.03, 6.6], [5.16, 7.05, 9.34], [4.62, 3.51, 9.79], [2.05, 2.09, 5.81], [3.84, 6.07, 1.45], [10.28, 1.5, 9.46], [8.39, 5.06, 6.19], [7.62, 10.11, 4.05]], "N": [[2.04, 3.62, 4.34], [6.55, 2.99, 10.02], [9.23, 3.63, 0.21], [7.68, 8.8, 1.98], [7.15, 6.45, 9.56], [8.81, 0.92, 0.33], [1.46, 7.49, 0.31], [0.72, 10.41, 9.67], [7.55, 1.61, 4.85], [0.22, 5.51, 2.34], [1.66, 6.32, 7.94], [1.76, 6.45, 5.27], [8.84, 0.54, 8.12], [0.1, 8.96, 7.38]], "O": [[9.24, 6.31, 7.9], [1.11, 9.26, 4.43], [4.45, 7.03, 5.09], [7.87, 2.75, 2.37], [3.68, 9.37, 6.0], [10.55, 2.28, 2.04], [3.65, 10.4, 1.16], [4.71, 4.52, 5.48], [0.24, 1.37, 5.22], [4.58, 4.79, 2.9], [7.77, 3.3, 6.96], [0.9, 10.07, 1.61], [7.95, 8.46, 7.64], [5.93, 0.11, 0.19], [5.33, 5.18, 0.26], [3.99, 1.31, 9.48], [4.35, 8.0, 0.35], [10.48, 4.86, 6.42], [9.12, 8.31, 9.98], [7.03, 4.23, 4.56], [5.97, 1.12, 7.71], [6.0, 0.1, 3.0], [2.0, 0.53, 7.32], [2.36, 7.17, 2.63], [9.43, 6.48, 4.88], [4.55, 6.66, 7.53], [7.55, 5.61, 2.19], [1.23, 2.84, 9.81], [4.03, 1.46, 6.21], [2.65, 4.3, 1.39], [9.36, 3.62, 4.57], [4.99, 2.29, 4.14], [6.05, 9.95, 5.56], [2.72, 9.19, 8.73], [5.29, 7.07, 2.5], [5.4, 8.9, 8.25], [2.34, 3.72, 7.09], [4.85, 3.75, 7.9], [6.81, 6.24, 6.17], [4.37, 2.32, 1.18], [0.65, 5.29, 10.0], [3.32, 5.86, 9.87], [2.62, 1.1, 3.9], [8.85, 10.08, 5.77], [10.39, 2.55, 7.63], [4.03, 9.2, 3.35], [7.09, 7.92, 4.37], [10.23, 8.0, 2.25], [9.32, 0.01, 3.03]], "Si": [[9.09, 9.63, 7.32], [1.3, 9.89, 8.15], [4.51, 0.92, 0.4], [1.78, 6.42, 9.62], [8.39, 7.37, 8.88], [0.89, 6.99, 1.87], [9.03, 2.31, 1.3], [7.94, 2.98, 3.97]], "Zr": [[5.55, 9.0, 1.85], [0.77, 4.21, 8.21], [8.52, 7.11, 3.02], [5.73, 2.85, 6.2], [7.07, 1.15, 9.39]]}}, "density": {"method": "The volume that VASP's r²SCAN+rVV10 gave after the learned potential's quench.", "known_error": "It was 4% from the measured density (root mean square) in 45 oxide glasses and dense films.", "g_per_cm3": 7.83}, "thermal_conductivity": {"method": "Calculated by the harmonic theory of Allen and Feldman, in r²SCAN+rVV10 without spin, by our plane-wave PAW DFT code. That relaxed the cell's atoms again at its volume, to 0.003 eV/Å, and found its force constants by perturbation theory, at 500 eV and Γ. They were interpolated to 4×4×4 wavevectors, with the long-ranged forces of the Born charges. A mode's diffusivity sums its couplings to the others by the heat flux, and we gave that sum's delta function a Gaussian's standard deviation of 1.3 meV, which is four spacings of the lower half of the modes. The modes have Bose–Einstein statistics, and the structure is frozen at every temperature. Anharmonicity, the long free paths of sound waves, any electrons' heat and a film's interfaces are left out.", "known_error": "It usually reads low, and it failed its check on films. For about 55 bulk oxide glasses at room temperature, it gave a median 0.8 of the measured value, and 0.65 to 1.1 for eight in ten. About a quarter of those were measured as diffusivities, which we multiplied by our own heat capacities. For 19 oxide and nitride films the median was 0.8 too, but that range was 0.5 to 1.6, and it predicted the changes between one laboratory's films no better than assuming none. In–Zn and In–Ga–Zn oxides read 0.45 to 0.75, and no oxide of Hf or Zr could be checked. Other temperatures are nearly unchecked, and the cold values can be much lower still, as Si₃N₄'s was at 100 K.", "at_300_k_w_per_m_k": 0.773, "along_x_y_and_z_at_300_k_w_per_m_k": [0.738, 0.797, 0.784], "by_temperature_w_per_m_k": {"100 K": 0.376, "150 K": 0.522, "200 K": 0.632, "250 K": 0.713, "300 K": 0.773, "400 K": 0.849, "500 K": 0.893, "600 K": 0.92}}, "dielectric_response": {"method": "Perturbation theory in r²SCAN+rVV10 by our DFT code, on a shifted 2×2×2 mesh, with the ions' part from the harmonic modes at Γ. One soft mode can dominate that part in a cell.", "known_error": "These weren't themselves checked against measurements. In 356 oxide cells both constants were a median 2% above those of a method in VASP, whose static constant erred by about 25% against measured oxides. That one was 1.6 to 1.8 times too high for five of nine films with much La or Zr, and only 0.4 to 0.6 of the four highest measured constants, those of Nb₂O₅, SrTa₂O₆, LaLuO₃ and a bismuth borate.", "electronic_dielectric_constant": 4.7, "static_dielectric_constant": 20.2, "mean_born_charges_e": {"Hf": 4.96, "N": -2.91, "O": -2.46, "Si": 3.4, "Zr": 5.04}}, "run_times": ["r²SCAN+rVV10 relaxation, perturbation theory with a field and Allen–Feldman sums in our DFT code (98 atoms): 784 s on 16 vCPUs (AMD EPYC)."]}